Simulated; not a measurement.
{"formula": "LiAcMgSe3", "space_group": "P2_1/m", "property": "refractive index and optical absorption", "method": {"name": "r²SCAN by independent particles, moved to HSE06's gap, without excitons, local fields, phonons or spin–orbit coupling", "program": "dft", "known_error": "In our tests on 54 crystals with direct gaps over 1.2 eV, it missed the refractive index measured below the gap by 3% on average, while Abbe numbers were about a quarter too high, and absorption near the edge was often only half the measured."}, "notes": ["The onsets share the error of HSE06's gap. In our tests on 150 semiconductors to which it gave 1 to 4 eV, HSE06 missed the measured gap by 0.3 eV on average, and was up to about 1 eV too narrow in ionic ones.", "The remaining notes are on the crystal's structure and ground state.", "The gap in r²SCAN is typically 20 to 30% too narrow, by our tests."], "caution": "Some of these results are doubtful; see the notes after them.", "structure": {"cell": {"a": 8.161, "b": 4.162, "c": 8.996, "beta": 105.68}, "sites": [["Li", "2e", 0.0984, 0.25, 0.0972], ["Mg", "2e", 0.6676, 0.25, 0.6515], ["Ac", "2e", 0.2043, 0.25, 0.7429], ["Se", "2e", 0.1014, 0.25, 0.3703], ["Se", "2e", 0.5546, 0.25, 0.3432], ["Se", "2e", 0.7715, 0.25, 0.9789]], "relaxed_in": "r²SCAN", "starting_structure": "a calculated one from the Alexandria database"}, "values": {"refractive_index_at_long_wavelengths": 2.43, "electronic_permittivity": 5.91, "refractive_index_at_589_nm": 2.58, "refractive_index_at_589_nm_by_polarisation": {"at 52° from a": 2.52, "at 36° from c": 2.59, "along b": 2.61}, "birefringence_at_long_wavelengths": 0.078, "birefringence_at_589_nm": 0.086, "abbe_number": null, "onset_of_direct_absorption_at_1_per_μm_eV": 3.05, "onset_above_band_gap_eV": 0.62, "onset_of_direct_absorption_at_10_per_μm_eV": 3.7, "direct_absorption_at_589_nm_per_μm": 0, "efficiency_of_an_ideal_solar_cell_0.5_μm_thick_by_direct_absorption_percent": 4.4}, "ground_state": {"method": "r²SCAN", "program": "dft", "energy_above_hull_meV_per_atom": 47, "magnetic_order": "none"}, "notes_on_the_results": {"notes": ["Every transition is moved up by 0.34 eV, which makes the least direct gap 2.45 eV, as in HSE06. That is also its band gap, to within 0.02 eV.", "The transition across r²SCAN's least direct gap, at Γ, is forbidden or nearly so: its Kane energy 2|p|²/m is under 0.01 eV. The first transition at that point whose mean Kane energy is 1 eV or more lies 1.19 eV higher.", "Direct absorption that is under 1 per μm, but can still matter in a thick piece, begins at the least direct gap of 2.45 eV.", "Some polarisation reaches 1 per μm at 2.95 eV, and at 3.15 eV all of them do, a spread of 0.19 eV. The first polarisation lies perpendicular to the ab plane and the last along b, 90° apart.", "Up to 9 eV, the mean ε₂, smoothed by 0.1 eV, has a peak of 12 at 6.0 eV.", "The mean index rises by 0.1268 from 656 to 486 nm, for an Abbe number of 12.4, which doesn't count, since the crystal absorbs at or near those wavelengths.", "Sunlight (AM1.5G) offers 7.1 mA/cm² above the band gap of 2.43 eV, of which a film 500 nm thick on a mirror, with no reflection at its front, absorbs 2.3. With only the radiative loss of a perfect absorber with that gap, a film's efficiency would be 4.4%.", "Spin–orbit coupling, which is left out, narrows the least direct gap by 0.08 eV, and may move the onsets by as much."]}, "run_times": {"this_property": ["HSE06 single point with band energies (12 atoms, 48 k-points, bands at 3 k-points): 19 s on 32 vCPUs (AMD EPYC).", "r²SCAN single point with independent-particle optics, 2 runs (12 atoms, 60 k-points): 19 s (1 k-point for the optics, 46 empty bands) and 5.8 min (79 empty bands, k·p interpolation between the k-points) on 4 vCPUs (AMD EPYC).", "Together these used 34 vCPU-minutes."]}}